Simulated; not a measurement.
{"formula": "Ag2In8Sn3", "space_group": "C2/m", "property": "Bader charges", "method": {"name": "r²SCAN, with Bader's analysis of the density", "program": "our DFT code", "known_error": "In our tests on over 100 crystals, our DFT code's and VASP's mean charges of an element differed by 0.01 e in the median, and by about 0.3 e at most, in perchlorates, where our DFT code's match a calculation with all the electrons."}, "notes": ["Sites are numbered by element in the order of the structure's list, and are given only where an element's atoms differ by 0.05 e or more.", "A Bader charge is not an oxidation state: in a salt it's usually smaller, and in an alloy it also counts how the atoms share the space.", "Our own script averages the atoms' charges, and gives any maximum of the density on a bond between two like atoms of a non-metal or metalloid to those atoms.", "Electrons between the atoms, as in an electride, count as an atom's unless the density has a maximum there.", "The values leave out spin–orbit coupling.", "The remaining notes are on the crystal's structure and ground state.", "r²SCAN puts grey tin, the reference for Sn, about 0.1 eV per atom too far below white tin, the metal (against the real difference in Mehl et al., arXiv:2010.07168). So a metal's formation energy can be about 0.1 eV too high for each Sn atom, as our fit to measured intermetallics also finds, with a wide scatter. That changes its energy above the hull only where elemental Sn is a competing phase."], "values": {"mean_charges_e": {"Ag": -0.54, "In": 0.21, "Sn": -0.19}, "charges_of_unlike_sites_e": {"In1": 0.27, "In2": 0.12, "In3": 0.22, "Sn1": 0.11, "Sn2": -0.34}, "mean_basin_volumes_Å3": {"Ag": 23.1, "In": 26.6, "Sn": 29.3}}, "structure": {"cell": {"a": 15.719, "b": 8.789, "c": 5.293, "beta": 108.32}, "sites": [["Ag", "4i", 0.2206, 0, 0.1298], ["In", "4i", 0.1577, 0, 0.5641], ["In", "4i", 0.3856, 0, 0.5501], ["In", "8j", 0.1504, 0.3014, 0.0225], ["Sn", "2a", 0, 0, 0], ["Sn", "4h", 0, 0.2299, 0.5]], "relaxed_in": "r²SCAN", "starting_structure": "a calculated one from the Alexandria database"}, "ground_state": {"method": "r²SCAN", "program": "our DFT code", "energy_above_hull_meV_per_atom": 92, "magnetic_order": "none"}, "run_times": {"this_property": ["Our DFT code, r²SCAN single point with Bader charges (13 atoms, 288 k-points): 28 s on 16 vCPUs (Intel Xeon)."]}}